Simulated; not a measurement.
{"formula": "Sc2NiRhIn4", "space_group": "Amm2", "property": "relaxed structure and formation energy", "method": {"name": "r²SCAN", "program": "dft", "known_error": "On alloys and other crystals with few anions or none in our tests, it missed measured formation enthalpies by 0.05 eV per atom and volumes by 1.5% on average. Its competing phases and elements may have used any of our builds. Put on one zero, their energies agreed within 0.13 meV per atom in nine of ten, but about one magnetic run in fifty ended in another state."}, "notes": ["DFT took every step of the relaxation. No distortion of lower symmetry was looked for, except any that an order of spins or orbitals brings, so the crystal may be unstable against one.", "The hull is built from a list of measured and predicted phases of these elements, in the same method. Most of those were relaxed by a learned potential and then loosely by DFT, which in a few left the potential's cell as it was.", "In our tests the cohesive energies of 22 transition metals missed by 0.4 eV per atom on average, and a compound carries its elements' errors in proportion.", "The states at the Fermi level are averaged over about 0.1 eV.", "A label such as Sc1 counts that element's sites, in the structure's order.", "The formation energy is relative to hcp Sc (ferromagnetic in r²SCAN, unlike the real metal; the moments lower that metal by about 40 meV per Sc atom), ferromagnetic fcc Ni, fcc Rh and tetragonal In.", "Our list of phases has no other structure of this formula, so none was compared."], "values": {"formation_energy_eV_per_atom": -0.529, "energy_above_hull_meV_per_atom": 39, "cohesive_energy_eV_per_atom": 4.0, "band_gap_eV": 0.0, "states_at_fermi_level_per_eV_per_atom": 0.54, "unenhanced_sommerfeld_coefficient_mJ_per_K2_per_mol_of_atoms": 1.28, "density_g_per_cm3": 7.53, "volume_Å3_per_atom": 19.59, "magnetic_order": "none", "dimensions_of_bonding": 3, "is_polar": true, "nearest_neighbours_Å": {"Ni–In": 2.62, "Rh–In": 2.7, "Sc–Ni": 2.79, "Sc–Rh": 2.82}, "neighbours": {"Sc1": "3 Ni (1 at 2.79 and 2 at 3.04 Å) and 10 In (4 at 3.12, 2 at 3.24 and 4 at 3.30 Å)", "Sc2": "3 Rh (1 at 2.82 and 2 at 3.02 Å) and 10 In (4 at 3.18, 2 at 3.27 and 4 at 3.36 Å)", "Ni": "6 In (2 at 2.62 and 4 at 2.66 Å) and 3 Sc (1 at 2.79 and 2 at 3.04 Å)", "Rh": "6 In (2 at 2.70 and 4 at 2.72 Å) and 3 Sc (1 at 2.82 and 2 at 3.02 Å)", "In1": "2 Ni at 2.66 Å, 1 Rh at 2.70 Å, 4 In (1 at 2.90, 1 at 2.92 and 2 at 3.11 Å) and 5 Sc (2 at 3.18, 1 at 3.24 and 2 at 3.30 Å)", "In2": "1 Ni at 2.62 Å, 2 Rh at 2.72 Å, 4 In (1 at 2.90 and 3 at 3.11 Å) and 5 Sc (2 at 3.12, 1 at 3.27 and 2 at 3.36 Å)"}, "shortest_distances_of_other_pairs_Å": {"Sc–Sc": 3.98}, "lowest_mixture_of_other_formulas": [{"formula": "Sc3Ni2In4", "space_group": "P-6", "share_of_atoms": 0.498, "formation_energy_eV_per_atom": -0.542, "structure_is_from": "our own calculations"}, {"formula": "ScRhIn5", "space_group": "P4/mmm", "share_of_atoms": 0.303, "formation_energy_eV_per_atom": -0.459, "structure_is_by_analogy": true}, {"formula": "ScRh2In", "space_group": "Fm-3m", "share_of_atoms": 0.164, "formation_energy_eV_per_atom": -0.926, "structure_is_from": "the Materials Project"}, {"formula": "Ni2In3", "space_group": "P-3m1", "share_of_atoms": 0.036, "formation_energy_eV_per_atom": -0.223, "structure_is_from": "the Materials Project"}], "energy_above_that_mixture_meV_per_atom": 39}, "structure": {"cell": {"a": 7.466, "b": 4.217, "c": 9.957}, "sites": [["Sc", "2a", 0, 0, 0], ["Sc", "2b", 0.5, 0, 0.1379], ["Ni", "2a", 0, 0, 0.2806], ["Rh", "2b", 0.5, 0, 0.855], ["In", "4c", 0.1956, 0, 0.7092], ["In", "4c", 0.2916, 0, 0.4272]], "relaxed_in": "r²SCAN", "before_relaxation": {"source": "a calculated one from the Open Quantum Materials Database", "space_group": "Amm2", "cell": {"a": 7.425, "b": 4.304, "c": 10.047}, "sites": [["Sc", "2a", 0, 0, 0], ["Sc", "2b", 0.5, 0, 0.1359], ["Ni", "2a", 0, 0, 0.273], ["Rh", "2b", 0.5, 0, 0.8607], ["In", "4c", 0.1978, 0, 0.7083], ["In", "4c", 0.2891, 0, 0.4262]]}}, "notes_on_the_results": {"notes": ["No lower state came from starting with parallel or opposed spins."]}, "run_times": {"relaxation_and_ground_state": ["The learned potential PET-OMat, first guess at the structure, which DFT may not use (8 atoms): 10 s on 4 vCPUs (Intel Xeon).", "r²SCAN single point, 16 runs (8 atoms): from 14 s (240 k-points, light settings) to 52 s (240 k-points, spin-polarised, light settings) on 4 vCPUs (Intel Xeon), summing to 8.5 min.", "r²SCAN single point, 8 runs (16 atoms, spin-polarised, light settings): from 15 s to 43 s (both of those: 150 k-points) on 16 vCPUs, summing to 3.5 min.", "r²SCAN relaxation, 3 runs (8 atoms): from 11 s (240 k-points, 6 steps) to 24 s (600 k-points, 5 steps) on 16 vCPUs (Intel Xeon), summing to 56 s.", "r²SCAN relaxation (8 atoms, 120 k-points, 5 steps): 22 s on 4 vCPUs (Intel Xeon).", "r²SCAN single point with band energies (8 atoms, 288 k-points, bands at 244 k-points): 18 s on 16 vCPUs (Intel Xeon).", "Together these used 1.9 vCPU-hours."]}}